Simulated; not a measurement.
{"formula": "FePd4Pt3", "space_group": "Pmmn", "property": "electric field gradients and quadrupole couplings", "method": {"name": "r²SCAN", "program": "our DFT code", "known_error": "These runs use our DFT code's usual PAW data, as the ground state did."}, "notes": ["The gradients are for atoms at rest. Vzz is the tensor's principal value of largest size. A coupling is the size of eQVzz/h, for the isotope's tabulated quadrupole moment Q (Stone, IAEA, INDC(NDS)-0833, 2021). A site's number counts its element's sites in the structure's order.", "Spin–orbit coupling is left out, which can move the gradients at and beside Pt. In our tests it moved some heavy elements' by next to nothing, and Bi's in Bi₂Se₃ by over half.", "The gradients are those of the magnetic state, whose order, uneven filling of the orbitals or slight distortion can give a site a gradient or an asymmetry that the structure's symmetry forbids. Where it makes a site's atoms differ, the largest is given. An NQR line leaves out the hyperfine field of that order, which would split it.", "The remaining notes are on the crystal's structure and ground state.", "r²SCAN puts the magnetic metals Cr, Fe and Co too low in energy beside many of their compounds, so one that has been made can seem unstable, most of all where that element is among its competing phases.", "r²SCAN can give a metal moments that are too large, or that the real one lacks, and can choose the wrong order."], "caution": "Some of these results are doubtful; see the notes after them.", "values": {"sites": {"Fe": {"Vzz_1e21_V_per_m2": 0.5, "asymmetry": 0.06}, "Pd1": {"Vzz_1e21_V_per_m2": 2.69, "asymmetry": 0.52, "isotope": "105Pd", "quadrupole_coupling_size_MHz": 42.9, "highest_NQR_line_MHz": 12.3}, "Pd2": {"Vzz_1e21_V_per_m2": 1.86, "asymmetry": 0.1, "isotope": "105Pd", "quadrupole_coupling_size_MHz": 29.7, "highest_NQR_line_MHz": 8.88}, "Pd3": {"Vzz_1e21_V_per_m2": 0.92, "asymmetry": 0.56, "isotope": "105Pd", "quadrupole_coupling_size_MHz": 14.6, "highest_NQR_line_MHz": 4.17}, "Pt1": {"Vzz_1e21_V_per_m2": 4.06, "asymmetry": 0.51, "Vzz_axis": "along c"}, "Pt2": {"Vzz_1e21_V_per_m2": -1.89, "asymmetry": 0.0, "Vzz_axis": "along its bonds to Fe and Pd"}}}, "structure": {"origin_choice": 2, "cell": {"a": 3.894, "b": 7.816, "c": 7.794}, "sites": [["Fe", "2a", 0.25, 0.25, 0.1213], ["Pd", "2a", 0.25, 0.25, 0.6261], ["Pd", "2b", 0.25, 0.75, 0.6286], ["Pd", "4e", 0.25, 0.0023, 0.37], ["Pt", "2b", 0.25, 0.75, 0.119], ["Pt", "4e", 0.25, 0.5036, 0.8781]], "relaxed_in": "r²SCAN", "starting_structure": "a calculated one from the Alexandria database"}, "ground_state": {"method": "r²SCAN", "program": "our DFT code", "energy_above_hull_meV_per_atom": 24, "magnetic_order": "ferromagnetic"}, "notes_on_the_results": {"notes": ["By Löwdin's projections in our DFT code, Pt1's d orbitals hold 9.01 electrons, and dxy + dx²−y² − (dxz + dyz)/2 − dz² is +0.04, with z along the axis of Vzz; Pt2's d orbitals hold 9.00 electrons, and dxy + dx²−y² − (dxz + dyz)/2 − dz² is −0.08, with z along the axis of Vzz. These counts move charge from anions to cations, so they compare only between sites with like neighbours, and to about 0.03 electron. A positive imbalance makes Vzz more positive, but uneven p orbitals, which aren't counted, often outweigh it.", "The gradient at Pd1, Pd2, Pd3, Pt1 and Pt2 is what is left of large parts that cancel. In our repeats of gradients over 0.3 × 10²¹ V/m² that passed our other checks, our DFT code's and VASP's sizes differed by over a quarter at 3 of 36 sites of Pd.", "At Fe, Pd1, Pd2 and Pd3, a coarser mesh of k-points may change the gradient by up to a quarter, or by 0.04 × 10²¹ V/m² where it is small.", "We haven't compared a gradient at Pt1 and Pt2 with measurement, so the known error doesn't cover it."]}, "run_times": {"this_property": ["Our DFT code, r²SCAN single point with electric field gradients (16 atoms, 784 k-points, spin-polarised): 4.2 min on 16 vCPUs (Intel Xeon).", "Our DFT code, r²SCAN single point with electric field gradients on a coarser k-mesh as a check (16 atoms, 400 k-points, spin-polarised): 93 s on 16 vCPUs (Intel Xeon).", "Our DFT code, r²SCAN single point (16 atoms, 400 k-points, spin-polarised): 50 s on 16 vCPUs (AMD EPYC).", "Together these used 1.8 vCPU-hours."]}}